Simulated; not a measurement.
{"formula": "C10H13NO5", "space_group": "P-1", "property": "orbital make-up of the electronic states", "method": {"name": "r²SCAN+rVV10, with Löwdin's projections of the states", "program": "our DFT code", "known_error": "In our tests on 61 crystals, our DFT code and VASP agreed within 0.05 eV on a centre and 1 point on a share nine times in ten, but another choice of orbitals often changes a share by 10 to 60% of itself, and typically moves a centre by 0.1 eV, or by 0.3 for an early metal's d and 0.7 for a metal's p."}, "notes": ["Our DFT code projects the states on free atoms' orbitals, made orthogonal by Löwdin's method, and our own script averages over energy, so counts and shares are approximate.", "A shell's centre is the mean energy of the middle 80% of its filled states, over all its element's atoms, and its marks are the means around their 10% and 90% points. Its count includes its share of the bonds, so a formally empty shell has one too.", "Energies are from the valence-band top, and states are counted down to −12 eV. A shell may have gaps between its marks, so its centre is a mean and needn't be a level. Weight in a distant band can pull a mark far out, and the centre too.", "The shares of the highest filled and the lowest empty state are means over any states that are degenerate with them. Those within 0.3 eV can differ, since a flatter band nearby can outweigh that state.", "The rest of the states lies in shells that aren't named, such as most elements' outer s, or in no orbital, as between the atoms.", "The remaining notes are on the crystal's structure and ground state.", "In a crystal of molecules, the gap in r²SCAN+rVV10 was typically 35 to 45% narrower than by G₀W₀ in our tests."], "caution": "Some of these results are doubtful; see the notes after them.", "values": {"filled_shells": {"C 2p": {"electrons_per_atom": 2.7, "centre_eV": -4.75, "lower_mark_eV": -9.6, "upper_mark_eV": -0.8}, "H 1s": {"electrons_per_atom": 0.5, "centre_eV": -6.01, "lower_mark_eV": -9.2, "upper_mark_eV": -3.0}, "O 2p": {"electrons_per_atom": 4.9, "centre_eV": -3.13, "lower_mark_eV": -7.2, "upper_mark_eV": -0.7}, "N 2p": {"electrons_per_atom": 3.5, "centre_eV": -6.24, "lower_mark_eV": -10.8, "upper_mark_eV": -1.8}}, "shares_within_0.3_eV_of_the_valence_band_top_percent": {"C 2p": 83, "O 2p": 9, "N 2p": 7, "the rest": 1}, "shares_within_0.3_eV_of_the_conduction_band_bottom_percent": {"C 2p": 74, "N 2p": 16, "O 2p": 7, "the rest": 3}, "shares_of_the_highest_filled_state_percent": {"C 2p": 85, "N 2p": 8, "O 2p": 7}, "shares_of_the_lowest_empty_state_percent": {"C 2p": 73, "N 2p": 16, "O 2p": 7, "H 1s": 1, "the rest": 3}}, "structure": {"cell": {"a": 7.525, "b": 7.562, "c": 9.812, "alpha": 79.34, "beta": 87.39, "gamma": 65.99}, "sites": [["C", "2i", 0.0096, 0.1509, 0.1484], ["C", "2i", 0.0561, 0.947, 0.7431], ["C", "2i", 0.1047, 0.7638, 0.9751], ["C", "2i", 0.1383, 0.5805, 0.2013], ["C", "2i", 0.2337, 0.9643, 0.7561], ["C", "2i", 0.2885, 0.7722, 0.9888], ["C", "2i", 0.3212, 0.5787, 0.2199], ["C", "2i", 0.3478, 0.879, 0.8753], ["C", "2i", 0.403, 0.3346, 0.8579], ["C", "2i", 0.397, 0.6743, 0.1158], ["H", "2i", 0.0304, 0.9862, 0.3526], ["H", "2i", -0.0071, 0.7026, 0.5376], ["H", "2i", 0.072, 0.5107, 0.2811], ["H", "2i", 0.1031, 0.3313, 0.9287], ["H", "2i", 0.1465, 0.1646, 0.1563], ["H", "2i", 0.1886, 0.5361, 0.6015], ["H", "2i", 0.2799, 0.0473, 0.6709], ["H", "2i", 0.3155, 0.0361, 0.4315], ["H", "2i", 0.3631, 0.2147, 0.4398], ["H", "2i", 0.3112, 0.7323, 0.4933], ["H", "2i", 0.4026, 0.501, 0.3163], ["H", "2i", 0.4856, 0.8896, 0.8833], ["H", "2i", 0.4845, 0.7266, 0.3933], ["O", "2i", 0.1316, 0.6372, 0.5198], ["O", "2i", 0.2597, 0.181, 0.4126], ["O", "2i", 0.2987, 0.332, 0.9612], ["O", "2i", 0.3535, 0.3481, 0.7345], ["O", "2i", 0.416, 0.7789, 0.4745], ["N", "2i", 0.0377, 0.6702, 0.0837]], "relaxed_in": "r²SCAN+rVV10", "starting_structure": "a measured one from the Crystallography Open Database"}, "ground_state": {"method": "r²SCAN+rVV10", "program": "our DFT code", "energy_above_hull_meV_per_atom": 135, "magnetic_order": "none"}, "notes_on_the_results": {"notes": ["What a shell has below the lowest energy that is counted, as in the 2s bands of N, O and F, is left out, so its count can be short. That limit may run through a band here, so the marks and centres of N 2p may depend on it.", "The remaining notes are on the crystal's structure and ground state.", "Its volume ends 9% smaller than in the measured structure from which it began. The calculation leaves out thermal and zero-point expansion."]}, "run_times": {"this_property": ["Our DFT code, r²SCAN+rVV10 single point with density of states (58 atoms, 48 k-points, 384-point k-mesh for the density of states): 3.1 min on 16 vCPUs (Intel Xeon)."]}}